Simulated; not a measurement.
{"formula": "TmScO2Se", "space_group": "P2_1/m", "property": "band gap", "method": {"name": "HSE06, without phonons or spin–orbit coupling", "program": "our DFT code", "known_error": "In our tests on six semiconductors with 4f electrons in the core, HSE06's gap was narrower than the measured one, mostly an edge of absorption, by 0.35 eV on average and by up to 0.6."}, "notes": ["HSE06's band edges were sought on its k-mesh, at points where the ground state's bands lie at or near their edges, and where its own levels pointed to a narrower gap. So a place that symmetry doesn't fix is usually taken from those bands, and is only rough.", "Real 4f levels can lie within the gap, and absorb light below it.", "Coordinates of k are in the reciprocal axes of the conventional cell.", "The remaining notes are on the crystal's structure and ground state.", "Tm is calculated as trivalent, with its 4f electrons held in the core, so their moment and levels are left out. Its PAW file is pslibrary's, regenerated with an added f projector that was set by agreement with VASP.", "Tm's empty 4f level may really lie below the conduction band, and narrow the gap."], "values": {"band_gap_eV": 3.32, "gap_type": "indirect", "valence_top_at": "Γ", "conduction_bottom_at": "near k = (0.5, 0.45, −0.5)", "least_direct_gap_eV": 3.76, "least_direct_gap_at": "zone-boundary point k = (0.5, 0, 0)"}, "structure": {"cell": {"a": 6.27, "b": 3.886, "c": 7.23, "beta": 109.51}, "sites": [["Tm", "2e", 0.1843, 0.25, 0.4306], ["Sc", "2e", 0.1609, 0.25, 0.9231], ["O", "2e", 0.9744, 0.25, 0.1089], ["O", "2e", 0.983, 0.25, 0.6294], ["Se", "2e", 0.5364, 0.25, 0.2563]], "relaxed_in": "r²SCAN", "starting_structure": "a calculated one from the Alexandria database"}, "ground_state": {"method": "r²SCAN", "program": "our DFT code", "energy_above_hull_meV_per_atom": 0, "band_gap_eV": 2.78, "magnetic_order_without_4f_moments": "none"}, "run_times": {"this_property": ["Our DFT code, HSE06 single point with band energies (10 atoms, 54 k-points, bands at 6 k-points): 73 s on 16 vCPUs (Intel Xeon)."]}}